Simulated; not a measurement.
{"formula": "BaAl4Se7", "space_group": "Pc", "property": "surface energy and band edges", "of": {"face": "(0 1 2)", "terminations": ["Se, with Se (out of AlSe) at 0.09 Å, Al at 0.24 Å, Se at 0.87 Å and Se at 1.34 Å beneath it as cut", "Se, with Se at 0.29 Å, Al at 0.49 Å, 2 Se at 0.61 Å, Al (out of AlSe) at 0.91 Å and Al at 1.71 Å beneath it as cut"]}, "method": {"name": "r²SCAN+rVV10 on a slab", "program": "dft"}, "notes": ["The cut isn't flat, but goes round some atoms.", "The slab's two sides differ, so its energy and stress are their means, and any pair of numbers is in the order of the terminations.", "The slab is bare and stoichiometric. A learned potential (PET-OMat) chose its cut.", "The remaining notes are on the crystal's structure and ground state.", "The gap in r²SCAN+rVV10 is typically 20 to 30% too narrow, by our tests."], "caution": "Some of these results are doubtful; see the notes after them.", "structure": {"cell": {"a": 7.652, "b": 6.523, "c": 14.704, "beta": 121.17}, "sites": [["Ba", "2a", 0, 0.1444, 0], ["Al", "2a", 0.0739, 0.3452, 0.3184], ["Al", "2a", 0.3296, 0.1345, 0.8209], ["Al", "2a", 0.559, 0.338, 0.3051], ["Al", "2a", 0.5652, 0.4882, 0.0445], ["Se", "2a", 0.0025, -0.0003, 0.2673], ["Se", "2a", 0.2393, 0.394, 0.5025], ["Se", "2a", 0.2402, 0.4791, 0.739], ["Se", "2a", 0.4703, 0.0125, 0.2253], ["Se", "2a", 0.5596, 0.1358, 0.0061], ["Se", "2a", 0.7481, 0.4745, 0.7401], ["Se", "2a", 0.7788, 0.3522, 0.4913]], "relaxed_in": "r²SCAN+rVV10", "starting_structure": "a measured one from the Crystallography Open Database", "slab": {"atoms": 120, "thickness_A": 22.6, "surface_cell": {"a": 7.65, "b": 18.12, "gamma": 89.9}}}, "values": {"mean_surface_energy_J_per_m2": null, "ionisation_energy_eV": null, "electron_affinity_eV": null}, "ground_state": {"method": "r²SCAN+rVV10", "program": "dft", "energy_above_hull_meV_per_atom": 14, "magnetic_order": "none"}, "notes_on_the_results": {"notes": ["As cut, the slab has an electric field inside, from a polar cut or from charge that passes between its sides, and it wasn't relaxed. Another termination of this face needn't have one. Such a field tilts a slab's levels, and makes its energy depend on its thickness. So its figures are unreliable, and none is given as a value.", "The cut breaks 4.3 Al–Se (2.34 to 2.47 Å) and 3.6 Ba–Se (3.51 to 3.92 Å) bonds per nm², besides 3.6 Ba–Se (3.95 to 4.10 Å) contacts, for the two new faces together."], "on_the_method": {"known_error": "None applies, since it gives no value."}}, "run_times": {"this_property": ["The learned potential PET-OMat, first guess at the structure, which DFT may not use (24 atoms): 13 s on 4 vCPUs (AMD EPYC).", "The learned potential PET-OMat, screening and relaxations of candidate slabs, 7 runs: from 85 s (at most 128 atoms, 1 face) to 4.5 min (at most 128 atoms, 12 faces) on 16 vCPUs, summing to 18 min.", "r²SCAN+rVV10 single point, 35 runs: from 13 s (24 atoms, 24 k-points) to 14 min (144 atoms, 16 k-points, cell with vacuum) on 16 vCPUs (AMD EPYC), summing to 79 min.", "r²SCAN+rVV10 relaxation in a fixed cell, 6 runs (cell with vacuum): from 53 s (48 atoms, 6 k-points, 6 steps) to 4.2 min (72 atoms, 15 k-points, 6 steps) on 16 vCPUs (AMD EPYC), summing to 11 min.", "r²SCAN+rVV10 single point with band energies, 2 runs (72 atoms, bands at 17 k-points, cell with vacuum): 3.2 min (6 k-points) and 6.0 min (32 k-points) on 16 vCPUs (AMD EPYC).", "r²SCAN+rVV10 single point with band energies (24 atoms, 18 k-points, bands at 1 k-point): 26 s on 4 vCPUs (AMD EPYC).", "HSE06 single point with band energies (24 atoms, 18 k-points, bands at 2 k-points): 67 s on 32 vCPUs (AMD EPYC).", "HSE06 single point, 2 runs (48 atoms, cell with vacuum): 69 s (2 k-points) and 6.1 min (6 k-points) on 16 vCPUs (AMD EPYC).", "Together these used 34 vCPU-hours.", "These runs were for 9 cuts of its faces together."]}}